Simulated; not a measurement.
{"formula": "SbO2", "space_group": "Pnna", "property": "electronic permittivity and Born charges", "method": {"name": "HSE06 perturbation theory, with the ions held, on the structure from r²SCAN", "program": "dft", "known_error": "In our tests of HSE06 on 19 crystals without moments, the electronic permittivity was typically 2% from the measured one, and at worst 35% too low."}, "notes": ["The indices and the reflectance, at normal incidence, hold well below the gap and above the vibrations, and the polarisability is by Clausius and Mossotti's relation. A single permittivity is a mean over directions, and the single index and the reflectance follow from the mean electronic permittivity. The principal indices are listed lowest first, and the birefringence is their spread.", "Tensors have x along a and y in the plane of a and b, and a Born tensor is that of the atom at its site's listed position, with a row for each direction of the field. An element's sites are numbered in the structure's order.", "The values leave out spin–orbit coupling.", "The remaining notes are on the crystal's structure and ground state.", "The gap in r²SCAN is typically 20 to 30% too narrow, by our tests."], "caution": "Some of these results are doubtful; see the notes after them.", "values": {"electronic_permittivity": 4.56, "refractive_index": 2.14, "principal_refractive_indices": [2.059, 2.172, 2.173], "birefringence": 0.114, "reflectance_below_the_gap": 0.131, "electronic_polarisability_Å3_per_formula_unit": 5.12, "electronic_permittivity_tensor": [[4.72, 0, 0], [0, 4.72, 0], [0, 0, 4.24]], "born_charges_e": [{"site": "Sb1", "mean": 4.22, "tensor": [[4.51, 0.35, 0], [0.57, 4.52, 0], [0, 0, 3.61]]}, {"site": "Sb2", "mean": 5.38, "tensor": [[5.28, 0, 0], [0, 5.65, 0.3], [0, -0.16, 5.21]]}, {"site": "O1", "mean": -2.5, "tensor": [[-2.5, -0.15, -1.11], [-0.26, -2.92, 0.93], [-0.55, 0.78, -2.08]]}, {"site": "O2", "mean": -2.3, "tensor": [[-2.4, -0.06, 0.83], [0.09, -2.16, 0.34], [0.79, 0.4, -2.33]]}]}, "measured": ["Measured on Sb2O4 (phase not stated): refractive index 2 (at 589 nm, 298 K).", "Measured on Sb2O4 (cervantite, Pna21): refractive index 2 (at 589 nm, single value listed)."], "structure": {"cell": {"a": 5.505, "b": 11.863, "c": 4.84}, "sites": [["Sb", "4c", 0.25, 0, 0.2117], ["Sb", "4d", 0.6162, 0.25, 0.25], ["O", "8e", 0.0803, 0.0952, 0.9197], ["O", "8e", 0.139, 0.6906, 0.0029]], "relaxed_in": "r²SCAN", "starting_structure": "a calculated one from the Materials Project"}, "ground_state": {"method": "r²SCAN", "program": "dft", "energy_above_hull_meV_per_atom": 5, "magnetic_order": "none"}, "notes_on_the_results": {"notes": ["The structure's stability wasn't tested in HSE06. In r²SCAN a vibration at Γ is imaginary, at 66i cm⁻¹.", "The remaining notes are on the crystal's structure and ground state.", "The crystal lies 5 meV per atom above another structure of this formula, a measured one (COD 9005378) in space group C2/c."]}, "run_times": {"this_property": ["HSE06 single point (24 atoms, 18 k-points): 23 s on 16 vCPUs (AMD EPYC).", "HSE06 DFPT permittivity and Born charges with their ground state (24 atoms, 18 k-points, further k-points of its own for the field's response): 1.8 min on 16 vCPUs (AMD EPYC).", "Together these used 35 vCPU-minutes."]}}